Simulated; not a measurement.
{"material": "amorphous SiO₂/largely crystalline HfO₂ with an oxide layer of 50% Mo and 50% Ta", "family": "dipole layers between amorphous silica and largely crystalline hafnia", "design": {"dopant": "Mo", "codopant": "Ta", "share": 50}, "added_cations_1e14_per_cm2": {"Mo": 3.63, "Ta": 3.63}, "method": "Learned potentials made this structure. NEP89 quenched the two films, and PET-MAD relaxed them, and then, with every mass set to 25 u, melted the middle of the stack at 5000 K, held it at 3200 K for 4.5 ps, cooled it to 1400 K in 9 ps and then to 100 K, and relaxed it. r²SCAN at 500 eV (PAW, Γ point, dipole correction) then relaxed it for up to 12 steps, towards 0.12 eV/Å. Atoms tagged 0 stayed where the potentials put them, and those tagged 2 moved as one body. The undoped stacks' and crystalline oxides' values were calculated beforehand in the DFT code, with the same PAW files. A threshold shift is the vacuum step of a blank, which is the same stack with a layer of HfO₂, less this stack's.", "check_against_measurements": "This method missed its check: for six elements, differences between mean shifts were 0.32 V off, where 0.25 was allowed and predicting no change gives 0.44. That supports a large change's direction, and not its size. The other quantities are unchecked. No measured shift was compared for Mo.", "limits": "There is no silicon channel, gate metal or fixed charge, and the layer was put at the interface by hand. The potentials have no explicit long-range electrostatics. PET-MAD's energies favour large dipoles more than r²SCAN's do, so it probably exaggerates differences between layers. The slab's free faces can set its gap. The melt's height is fixed by an assumed volume for each oxide, which the added thickness mostly repeats.", "note": "This is one small glass. Its step scatters from glass to glass by 0.6 to 1.2 V, depending on the layer, so only the mean of many is a prediction. A state's shares are as the DFT code divides it among the atoms, and another division would give other shares.", "zero_of_the_shifts": "The blank only adds HfO₂ to HfO₂, which should shift nothing, yet its vacuum step lies 0.26 ± 0.05 V from that of the stack with no layer, for an unknown cause. So the zero of these shifts is unsure by about that much, and those from the blank were mostly more negative than the measured ones.", "threshold_shift_of_all_cells_V": {"mean": -0.344, "standard_error": 0.074, "cells": 125, "mean_from_the_stack_with_no_layer": -0.078}, "r2SCAN": {"vacuum_step_hafnia_less_silica_eV": -0.54, "slab_gap_eV": 2.289, "highest_filled_state_shares": {"O": 0.95, "Si": 0.0, "Hf": 0.05, "Ta": 0.0, "Mo": 0.0}, "lowest_empty_state_shares": {"O": 0.4, "Si": 0.02, "Hf": 0.0, "Ta": 0.03, "Mo": 0.55}, "threshold_shift_V": -1.104, "largest_force_left_eV_per_angstrom": 0.114, "dopants": {"Mo": {"effective_coordination_number": 3.91, "oxygen_bond_angstrom": 1.78, "share_of_its_oxygens_on_Si": 0.17, "share_of_its_oxygens_on_Hf": 0.39}, "Ta": {"effective_coordination_number": 5.53, "oxygen_bond_angstrom": 1.969, "share_of_its_oxygens_on_Si": 0.1, "share_of_its_oxygens_on_Hf": 0.62}}, "Si_O_Si_bridges": 44, "oxygens_on_one_Si": 7, "O_O_bonds": 0}, "structure_from_the_learned_potentials": {"cell_angstrom": [10.5, 10.5, 30.0], "elements": "O Si Si O O Si Si O O Si O O Si O O O O O Si O O O O O O O O O Si O O Si O O O Si Si O O O Si O O O Si O O Si O O Si Si Si O Si O O O O Si O O Si Si Si O Si Si O O O O O O Hf O Hf Hf O O O O Hf Hf O Hf O O O O O O Hf Hf O O Hf Hf O O Hf O O Hf Hf O O O O Hf Hf O O Hf O O Hf O O O O O Hf O O Hf O Hf O Hf O O O O Hf O O O Hf O O O O Hf Ta O O O Mo O O O Mo O O O O O Mo Ta O O Mo O Ta O Ta O O O O O O O", "tags": "011101000001011010001111010101010000000011110111101000111001010111011001112211222121221112221211221122122221111211211122121212111222221211221121111111111111111111111111111111", "positions_angstrom": [[0.079, 10.281, 7.546], [7.675, 3.673, 11.31], [6.945, 6.541, 12.152], [0.978, 3.464, 9.678], [1.404, 2.57, 7.342], [6.811, 4.221, 8.526], [5.028, 10.358, 6.91], [2.867, 2.865, 5.232], [10.083, 4.404, 7.565], [9.795, 4.608, 5.954], [2.537, 8.238, 8.314], [6.707, 3.591, 9.994], [1.362, 2.436, 5.72], [7.785, 10.303, 11.905], [5.715, 1.022, 10.808], [9.0, 10.304, 5.386], [7.952, 7.599, 11.403], [5.268, 10.115, 8.489], [1.043, 3.939, 8.142], [8.203, 4.44, 5.603], [8.64, 9.4, 9.514], [5.48, 6.323, 11.524], [0.503, 2.017, 11.819], [1.15, 9.227, 9.925], [4.459, 1.349, 6.606], [0.322, 1.485, 14.694], [0.972, 0.906, 5.33], [3.519, 10.29, 10.642], [0.024, 10.211, 5.908], [0.494, 6.273, 13.0], [4.045, 9.175, 6.377], [6.644, 0.964, 12.148], [6.815, 3.069, 7.386], [0.403, 8.743, 5.387], [2.076, 5.134, 7.747], [9.358, 0.05, 8.598], [3.682, 5.298, 7.969], [0.218, 3.483, 5.193], [10.279, 6.094, 5.504], [7.656, 1.917, 5.267], [4.03, 6.334, 10.854], [1.813, 8.365, 12.161], [7.616, 5.066, 12.11], [2.832, 5.868, 11.863], [0.621, 7.326, 6.127], [4.028, 5.361, 9.546], [5.738, 0.673, 13.486], [5.071, 10.216, 10.086], [6.062, 9.003, 10.521], [2.228, 7.192, 5.916], [2.532, 9.019, 10.835], [4.264, 2.882, 6.078], [7.805, 0.562, 6.132], [8.265, 0.832, 7.677], [10.373, 2.51, 10.386], [2.224, 3.317, 13.629], [6.968, 5.702, 8.256], [6.435, 10.212, 6.127], [4.238, 3.925, 7.335], [1.474, 6.784, 11.838], [4.31, 6.599, 7.215], [0.96, 6.727, 10.231], [3.308, 7.849, 6.925], [10.432, 5.634, 14.395], [1.098, 7.853, 9.008], [9.919, 1.197, 9.613], [7.058, 3.302, 5.815], [7.659, 9.079, 10.806], [3.616, 7.839, 10.45], [5.545, 3.432, 5.198], [0.199, 7.421, 7.711], [9.172, 3.513, 10.739], [10.106, 7.36, 21.158], [6.796, 9.119, 15.679], [4.253, 3.766, 23.281], [0.371, 3.768, 24.755], [4.926, 5.65, 17.414], [3.443, 5.34, 20.455], [5.669, 5.521, 22.798], [3.139, 5.516, 22.993], [2.813, 0.264, 24.804], [1.763, 4.018, 20.968], [6.917, 2.015, 24.381], [0.137, 5.51, 20.546], [8.39, 5.516, 22.993], [6.918, 9.014, 24.382], [1.398, 9.266, 16.095], [9.526, 0.039, 21.182], [6.542, 6.493, 16.52], [8.062, 7.264, 24.805], [5.622, 3.769, 24.753], [5.666, 2.018, 22.796], [3.058, 0.142, 19.548], [1.668, 9.013, 24.383], [4.632, 1.791, 19.125], [9.813, 3.663, 21.176], [1.668, 5.514, 24.384], [4.254, 7.266, 23.282], [6.915, 0.31, 20.951], [9.709, 9.271, 18.95], [1.668, 2.015, 24.381], [0.372, 0.268, 24.755], [4.638, 9.419, 18.835], [9.505, 3.766, 23.281], [9.504, 7.267, 23.282], [0.371, 7.27, 24.757], [0.417, 2.019, 22.798], [3.258, 6.415, 16.94], [4.356, 0.165, 21.161], [1.544, 5.455, 17.556], [5.813, 9.138, 20.549], [3.14, 9.015, 22.993], [7.802, 3.832, 17.392], [8.617, 3.618, 19.309], [8.063, 0.264, 24.804], [2.154, 2.072, 19.218], [5.864, 10.085, 17.231], [4.3, 7.073, 21.18], [2.812, 7.262, 24.806], [3.139, 2.017, 22.992], [7.07, 7.667, 20.899], [8.39, 9.016, 22.993], [0.42, 9.158, 20.684], [2.814, 3.765, 24.807], [9.9, 1.935, 19.45], [9.503, 0.266, 23.28], [0.076, 0.471, 17.248], [5.865, 2.134, 20.704], [8.522, 5.569, 19.929], [4.253, 0.266, 23.28], [5.621, 0.27, 24.754], [0.419, 5.52, 22.799], [8.39, 2.017, 22.991], [5.621, 7.269, 24.757], [8.404, 0.354, 19.533], [0.418, 9.019, 22.797], [1.759, 9.172, 19.198], [5.088, 3.743, 16.838], [6.918, 5.514, 24.383], [5.668, 9.019, 22.798], [7.111, 3.724, 20.833], [4.463, 3.733, 21.19], [8.064, 3.764, 24.806], [6.7, 5.778, 20.872], [1.546, 0.772, 16.194], [2.11, 2.678, 16.478], [6.781, 7.106, 13.674], [7.341, 2.415, 12.262], [0.041, 8.871, 17.291], [4.399, 9.372, 15.856], [5.351, 5.65, 19.342], [7.084, 9.525, 18.739], [0.669, 2.738, 13.499], [9.153, 8.557, 16.266], [5.118, 1.438, 16.582], [7.527, 0.961, 16.776], [10.008, 4.088, 13.828], [2.986, 0.571, 17.449], [4.33, 10.16, 14.283], [0.891, 2.303, 20.662], [0.047, 4.52, 18.673], [7.084, 2.968, 14.892], [6.816, 2.587, 16.5], [0.904, 5.375, 15.631], [7.568, 7.472, 15.356], [7.288, 1.997, 19.13], [3.637, 2.547, 17.664], [1.819, 6.235, 19.633], [4.157, 8.901, 13.186], [1.578, 0.489, 21.038], [0.478, 7.21, 17.625], [3.235, 4.342, 18.445], [2.775, 0.54, 14.446], [9.096, 6.391, 14.833]]}, "structure_after_r2SCAN": {"cell_angstrom": [10.5, 10.5, 30.0], "elements": "O Si Si O O Si Si O O Si O O Si O O O O O Si O O O O O O O O O Si O O Si O O O Si Si O O O Si O O O Si O O Si O O Si Si Si O Si O O O O Si O O Si Si Si O Si Si O O O O O O Hf O Hf Hf O O O O Hf Hf O Hf O O O O O O Hf Hf O O Hf Hf O O Hf O O Hf Hf O O O O Hf Hf O O Hf O O Hf O O O O O Hf O O Hf O Hf O Hf O O O O Hf O O O Hf O O O O Hf Ta O O O Mo O O O Mo O O O O O Mo Ta O O Mo O Ta O Ta O O O O O O O", "tags": "011101000001011010001111010101010000000011110111101000111001010111011001112211222121221112221211221122122221111211211122121212111222221211221121111111111111111111111111111111", "positions_angstrom": [[0.079, 10.281, 7.546], [7.832, 3.572, 11.331], [7.086, 6.445, 12.128], [1.047, 3.436, 9.663], [1.404, 2.57, 7.342], [6.878, 4.198, 8.547], [5.028, 10.358, 6.91], [2.867, 2.865, 5.232], [10.083, 4.404, 7.565], [9.795, 4.608, 5.954], [2.537, 8.238, 8.314], [6.911, 3.505, 9.982], [1.362, 2.436, 5.72], [7.954, 10.168, 11.811], [5.847, 0.927, 10.815], [9.0, 10.304, 5.386], [8.051, 7.469, 11.281], [5.268, 10.115, 8.489], [1.043, 3.939, 8.142], [8.203, 4.44, 5.603], [8.709, 9.315, 9.428], [5.598, 6.265, 11.527], [0.766, 1.843, 11.727], [1.215, 9.185, 9.967], [4.459, 1.349, 6.606], [0.751, 1.267, 14.634], [0.972, 0.906, 5.33], [3.623, 10.219, 10.689], [0.024, 10.211, 5.908], [0.644, 6.16, 12.975], [4.045, 9.175, 6.377], [6.836, 0.831, 12.108], [6.815, 3.069, 7.386], [0.403, 8.743, 5.387], [2.076, 5.134, 7.747], [9.358, 0.05, 8.598], [3.682, 5.298, 7.969], [0.218, 3.483, 5.193], [10.279, 6.094, 5.504], [7.656, 1.917, 5.267], [4.155, 6.29, 10.836], [1.959, 8.283, 12.166], [7.708, 4.954, 12.123], [2.954, 5.806, 11.825], [0.621, 7.326, 6.127], [4.111, 5.32, 9.525], [6.02, 0.472, 13.47], [5.156, 10.151, 10.091], [6.156, 8.922, 10.45], [2.228, 7.192, 5.916], [2.63, 8.949, 10.83], [4.264, 2.882, 6.078], [7.805, 0.562, 6.132], [8.265, 0.832, 7.677], [10.505, 2.438, 10.407], [2.615, 3.066, 13.494], [6.977, 5.686, 8.287], [6.435, 10.212, 6.127], [4.238, 3.925, 7.335], [1.597, 6.714, 11.822], [4.31, 6.599, 7.215], [1.029, 6.69, 10.227], [3.308, 7.849, 6.925], [10.749, 5.417, 14.376], [1.113, 7.832, 9.018], [9.915, 1.186, 9.616], [7.058, 3.302, 5.815], [7.753, 8.956, 10.723], [3.715, 7.781, 10.399], [5.545, 3.432, 5.198], [0.199, 7.421, 7.711], [9.362, 3.458, 10.861], [10.631, 7.173, 21.038], [7.28, 9.02, 15.566], [4.794, 3.584, 23.16], [0.912, 3.586, 24.635], [5.377, 5.447, 17.331], [3.968, 5.161, 20.36], [6.209, 5.339, 22.677], [3.68, 5.334, 22.872], [3.354, 0.082, 24.683], [2.29, 3.816, 20.857], [7.458, 1.833, 24.261], [0.648, 5.325, 20.435], [8.931, 5.334, 22.873], [7.458, 8.832, 24.261], [1.862, 9.057, 16.021], [10.06, -0.138, 21.058], [6.952, 6.417, 16.522], [8.603, 7.082, 24.684], [6.163, 3.587, 24.632], [6.207, 1.836, 22.675], [3.566, -0.044, 19.44], [2.209, 8.831, 24.262], [5.142, 1.587, 18.995], [10.34, 3.476, 21.055], [2.208, 5.332, 24.263], [4.795, 7.084, 23.162], [7.445, 0.124, 20.836], [10.194, 9.052, 18.85], [2.208, 1.833, 24.261], [0.913, 0.086, 24.634], [5.137, 9.225, 18.736], [10.046, 3.584, 23.161], [10.045, 7.085, 23.161], [0.912, 7.088, 24.637], [0.958, 1.837, 22.677], [3.72, 6.213, 16.821], [4.89, -0.009, 21.042], [2.035, 5.25, 17.452], [6.333, 8.94, 20.446], [3.681, 8.833, 22.873], [8.33, 3.657, 17.269], [9.137, 3.422, 19.183], [8.604, 0.082, 24.683], [2.661, 1.88, 19.095], [6.346, 9.916, 17.147], [4.801, 6.918, 21.06], [3.353, 7.08, 24.685], [3.68, 1.835, 22.872], [7.585, 7.468, 20.787], [8.93, 8.834, 22.872], [0.932, 8.969, 20.568], [3.354, 3.583, 24.686], [10.409, 1.747, 19.333], [10.044, 0.084, 23.159], [0.531, 0.261, 17.164], [6.379, 1.94, 20.58], [9.052, 5.376, 19.807], [4.794, 0.084, 23.16], [6.162, 0.088, 24.633], [0.959, 5.338, 22.678], [8.93, 1.835, 22.871], [6.162, 7.087, 24.636], [8.915, 0.168, 19.42], [0.959, 8.837, 22.677], [2.253, 8.993, 19.076], [5.611, 3.552, 16.735], [7.459, 5.332, 24.262], [6.209, 8.837, 22.678], [7.645, 3.521, 20.713], [4.996, 3.545, 21.062], [8.604, 3.582, 24.685], [7.242, 5.576, 20.756], [2.004, 0.57, 16.127], [2.618, 2.474, 16.348], [7.083, 7.009, 13.648], [7.501, 2.284, 12.226], [0.514, 8.642, 17.2], [4.857, 9.105, 15.812], [5.858, 5.467, 19.245], [7.589, 9.347, 18.622], [1.045, 2.512, 13.422], [9.627, 8.332, 16.16], [5.612, 1.244, 16.458], [8.038, 0.788, 16.66], [10.411, 3.867, 13.796], [3.473, 0.371, 17.34], [4.699, 9.863, 14.24], [1.408, 2.115, 20.551], [0.562, 4.307, 18.56], [7.598, 2.78, 14.792], [7.326, 2.407, 16.4], [1.315, 5.203, 15.535], [7.968, 7.324, 15.309], [7.79, 1.81, 18.99], [4.145, 2.347, 17.537], [2.335, 6.029, 19.524], [4.481, 8.624, 13.121], [2.11, 0.302, 20.925], [0.94, 6.987, 17.57], [3.76, 4.148, 18.332], [3.166, 0.276, 14.382], [9.378, 6.074, 14.86]]}, "run_times": ["melt and quench of 2 cells with the learned potential PET-MAD, 64 runs (174 atoms): 3,138 to 5,772 s each on 4 vCPUs (AMD EPYC, Intel Xeon).", "r²SCAN relaxation, 128 runs (174 atoms): 139 to 947 s each on 16 vCPUs (AMD EPYC, Intel Xeon).", "HSE06 single point, 4 runs (174 atoms): 534 to 1,585 s each on 16 vCPUs (AMD EPYC, Intel Xeon)."]}